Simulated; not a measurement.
{"formula": "MnPtSn", "space_group": "F-43m", "property": "magnetic ground state among collinear orders", "method": {"name": "r²SCAN", "program": "dft", "known_error": "On metals of V to Ni other than oxides and halides in our tests, it told rightly whether a magnet has a net moment or is an antiferromagnet in 82 of 96, made strong magnets' net moments 14% too large on average, and gave moments to 13 of 22 that have no magnetic order."}, "notes": ["The moments are spins alone, and a site's is that within a sphere whose radius is about 0.4 of its atom's shortest bond.", "The values with spin–orbit coupling rest on a further run, with no atom moved and the spins started along c. All the others leave it out.", "Moments that are too large can reverse the polarisation's sign, as they do in iron.", "In our tests r²SCAN made most magnetic metals' net moments too large, a few by over half. A weak moment can be several times too large, and even a large one may not be real.", "r²SCAN's large moments on Mn made several metals' volumes over 5% too large in our tests."], "caution": "Some of these results are doubtful; see the notes after them.", "structure": {"cell": {"a": 6.206}, "sites": [["Mn", "4a", 0, 0, 0], ["Pt", "4c", 0.25, 0.25, 0.25], ["Sn", "4b", 0.5, 0.5, 0.5]], "relaxed_in": "r²SCAN", "starting_structure": "a measured one from the Crystallography Open Database"}, "values": {"magnetic_order": "ferromagnetic", "kind_of_order_is_decided_in_this_method": true, "net_moment_μB_per_formula_unit": 3.96, "magnetisation_T": 0.77, "site_moments_μB": {"Mn": 4.08, "Pt": 0.04, "Sn": -0.09}, "spin_polarisation_at_fermi_level_percent": -26, "with_spin_orbit": {"sizes_of_spin_moments_μB": {"Mn": 4.08}, "net_spin_moment_μB_per_formula_unit": 3.95}, "without_it_on_the_same_k_points": {"sizes_of_spin_moments_μB": {"Mn": 4.09}, "net_spin_moment_μB_per_formula_unit": 3.97}, "list_of_orders": [{"order": "parallel spins", "energy_meV_per_magnetic_atom": 0}, {"order": "spins opposed in 1/4 of the Mn–Mn pairs at 4.39 Å and half at 6.21 Å", "energy_meV_per_magnetic_atom": 12.7}, {"order": "spins opposed in 2/3 of the Mn–Mn pairs at 4.39 Å and none at 6.21 Å", "energy_meV_per_magnetic_atom": 49}, {"order": "spins opposed in half of the Mn–Mn pairs at 4.39 Å and all at 6.21 Å", "energy_meV_per_magnetic_atom": 50}]}, "measured": ["The measured net moment is 3.42 μB per formula unit (quoted by Shahjahan et al., Journal of Bangladesh Academy of Sciences, 2021).", "A measured moment includes the orbital part, which a calculation without spin–orbit coupling leaves out.", "Measured: net moment 1.14 μB/atom.", "Measured: ordered moment 3.52 μB (cubic half-Heusler, for Mn, 2 K, powder neutron diffraction).", "Measured: saturation moment per atom 1.17 μB (ground state).", "Measured: saturation moment per atom 1.14 μB (C1b).", "Measured: saturation moment per atom 1.17 μB (C1b)."], "ground_state": {"method": "r²SCAN", "program": "dft", "energy_above_hull_meV_per_atom": 0}, "notes_on_the_results": {"notes": ["By their coarse meshes of k-points, the list's energies can be several meV off.", "The polarisation is averaged over about 0.1 eV, and is negative since it favours the minority spin.", "Learned potentials relaxed some other structures of this formula and put them higher, and DFT didn't calculate them, so one may still be lower.", "This is the lowest state found from five collinear starts. The list's distances and energies, per Mn, are from rougher runs with fewer k-points, on the structure relaxed from parallel spins. With the two compared states relaxed and with the full k-points, the best other state lies 8.2 meV per Mn higher. The best other state turns over less often than the simplest orders do, as with two layers up and two down. Against parallel spins, one of the simplest lies at +33 meV per Mn with the full k-points, and any that had only a rougher run may lie lower. The list leaves out further states, from +58 up."]}}